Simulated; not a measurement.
{"formula": "Ni2(SeO3)(SeO4)", "space_group": "Cm", "property": "refractive index and optical absorption", "method": {"name": "r²SCAN+U+rVV10 by independent particles, moved to HSE06's gap, without excitons, local fields, phonons or spin–orbit coupling", "program": "dft", "known_error": "We have no test on magnets, and in our tests on 54 other crystals with direct gaps over 1.2 eV, it missed the refractive index measured below the gap by 3% on average."}, "notes": ["In a magnet one shift for all transitions is crude, and those within an ion's own shell, which colour many such crystals, are missing. Local fields would lower the index and the absorption most for light polarised perpendicular to its layers. In our tests on four layered semiconductors, that index less the one within the layers was 0.2 to 0.6 too high, so a large birefringence may be half the real one, and a small one many times too small or of the wrong sign.", "The onsets share the error of HSE06's gap. In our tests on 44 magnetic insulators of 3d metals, HSE06 missed the measured gap, mostly an edge of absorption, by 0.7 eV on average, and was usually too wide.", "Coordinates of k are in the reciprocal axes of the conventional cell.", "The remaining notes are on the crystal's structure and ground state.", "In our tests on oxides of divalent Mn or Ni, the gap in r²SCAN with a U was mostly too narrow, by up to 1.8 eV.", "r²SCAN+U+rVV10 can choose the wrong magnetic order, or give one to a crystal that really has none."], "structure": {"cell": {"a": 5.786, "b": 8.47, "c": 6.969, "beta": 94.07}, "sites": [["Ni", "4b", 0, 0.1882, 0], ["Se", "2a", 0.2399, 0, 0.2815], ["Se", "2a", 0.755, 0, 0.7218], ["O", "2a", 0.041, 0, 0.7846], ["O", "2a", 0.6744, 0, 0.498], ["O", "2a", 0.9586, 0, 0.1792], ["O", "4b", 0.1822, 0.3361, 0.8378], ["O", "4b", 0.3143, 0.1614, 0.1509]], "relaxed_in": "r²SCAN+U+rVV10 (U = 2.4 eV on Ni)", "starting_structure": "a calculated one from the Alexandria database"}, "values": {"refractive_index_at_long_wavelengths": 1.76, "electronic_permittivity": 3.08, "refractive_index_at_589_nm": 1.79, "refractive_index_at_589_nm_by_polarisation": {"at 37° from a": 1.73, "at 41° from c": 1.8, "along b": 1.83}, "birefringence_at_long_wavelengths": 0.094, "birefringence_at_589_nm": 0.102, "abbe_number": 34, "onset_of_direct_absorption_at_1_per_μm_eV": 4.98, "onset_above_band_gap_eV": 0.05, "onset_of_direct_absorption_at_10_per_μm_eV": 5.16, "direct_absorption_at_589_nm_per_μm": 0, "efficiency_of_an_ideal_solar_cell_0.5_μm_thick_by_direct_absorption_percent": 0.0}, "ground_state": {"method": "r²SCAN+U+rVV10", "program": "dft", "energy_above_hull_meV_per_atom": 147, "magnetic_order": "antiferromagnetic"}, "notes_on_the_results": {"notes": ["Every transition is moved up by 1.13 eV, which makes the least direct gap 4.97 eV, as in HSE06. The band gap in HSE06 is 4.92 eV, and without phonons nothing is absorbed between the two.", "The transition across r²SCAN+U+rVV10's least direct gap, at the zone-boundary point k = (0.5, 0.5, −0.5), is weak: its Kane energy 2|p|²/m is 0.08 eV, as a mean over polarisations. No transition at that point up to 3.0 eV higher has a mean Kane energy of 1 eV.", "The polarisations' onsets lie close together: their spread, from where one reaches 1 per μm to where all do, is 0.05 eV.", "Up to 12 eV, the mean ε₂, smoothed by 0.1 eV, has peaks of 2.0 at 6.0 eV, 3.4 at 7.2 eV and 2.8 at 8.7 eV."]}, "run_times": {"this_property": ["HSE06 single point with band energies (11 atoms, 30 k-points, bands at 6 k-points, spin-polarised): 34 s on 16 vCPUs (AMD EPYC).", "r²SCAN+U+rVV10 single point with independent-particle optics (11 atoms, 240 k-points, 120-point k-mesh for the optics, 101 bands, k·p interpolation between the k-points, spin-polarised): 72 s on 16 vCPUs (AMD EPYC).", "r²SCAN+U+rVV10 single point with independent-particle optics (11 atoms, 240 k-points, 1 k-point for the optics, 31 empty bands, spin-polarised): 1.7 min on 16 vCPUs (AMD EPYC).", "Together these used 55 vCPU-minutes."]}}